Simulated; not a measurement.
{"formula": "ScAlN2", "space_group": "Pmc2_1", "property": "point defect", "of": {"defect": "Mg on Sc's site"}, "method": {"name": "r²SCAN supercell at one k-point, searched from several starting structures in PBEsol, relaxed in VASP, given its energies by single points in our DFT code, corrected for its size, and set against HSE06's band edges", "program": "VASP 6.6.1 for the supercells' structures, with our DFT code for their energies, our DFT code for the band edges and the permittivity, and pydefect 0.10.1 for the correction", "known_error": "Twenty-four acceptors' levels were 0.26 eV from measured ones on average, and mostly too deep, and localised holes were up to 0.8 eV too deep; formation energies were 0.5 eV off for Schottky and Frenkel pairs, nearly all in halides, and a like calculation of neutral oxygen vacancies was 0.8 eV off. All those tests but the oxygen vacancies' had VASP's energies for the supercells, and not our DFT code's. The cells weren't relaxed again in our DFT code, which would usually change the energies only slightly."}, "notes": ["Charges from +1 to −1 were calculated, in a supercell of 64 atoms whose images lie 9.9 Å apart. There, at one mean-value k-point, away from Γ, VASP relaxed seven defect structures with PBEsol, and then, with r²SCAN, the best at each charge that the defect held. A relaxation stops, often at its first step in the second functional, once it is predicted to gain under 4 meV more in the first or 8 meV in the second, and that gain is counted. One that runs out of steps may have up to 50 meV left. The size correction (after Kumagai and Oba) uses a static permittivity of 9.8 to 15.4 by axis.", "The remaining notes are on the crystal's structure and ground state.", "The gap in r²SCAN is typically 20 to 30% too narrow, by our tests."], "caution": "Some of these results are doubtful; see the notes after them.", "values": {"host_band_gap_eV": 4.22, "stable_charges": null, "transition_levels": [{"charges": "0/-1", "above_valence_band_eV": null, "below_conduction_band_eV": null}], "formation_energy_with_fermi_level_at_valence_band_top_eV": {"+1": null, "0": 1.26, "-1": 1.86}, "formation_energy_with_fermi_level_in_mid_gap_eV": -0.25, "growth_for_these_energies": {"favours_the_defect": "most", "chemical_potentials_from_elements_at_0_K_eV": {"Mg": -0.85, "Sc": -3.33}, "in_equilibrium_with": ["the phases into which the crystal would decompose, in its place", "N₂ gas at 1000 K and 1 bar", "solid AlN from the Materials Project", "solid Mg₃N₂ from the Materials Project"]}, "unpaired_electrons": {"0": 1, "-1": 0}}, "structure": {"cell": {"a": 3.323, "b": 5.904, "c": 4.952}, "sites": [["Sc", "2a", 0, 0.1755, 0], ["Al", "2b", 0.5, 0.3403, 0.4814], ["N", "2a", 0, 0.1831, 0.5643], ["N", "2b", 0.5, 0.3594, 0.1015]], "relaxed_in": "r²SCAN", "starting_structure": "an ordered model of a disordered alloy, made by putting other elements into a structure from the Materials Project or the Crystallography Open Database and relaxing it with the learned potential PET-OMat"}, "ground_state": {"method": "r²SCAN", "program": "our DFT code", "energy_above_hull_meV_per_atom": 197, "magnetic_order": "none"}, "notes_on_the_results": {"notes": ["Aligned by the mean electrostatic potential, HSE06's valence-band top lies 0.62 eV below r²SCAN's, and its conduction-band bottom 0.20 eV above r²SCAN's, whose gap is 3.41 eV with the supercell's settings. Unless it is said below, a deep level stays put while those edges move, so its depth changes by that edge's shift.", "The formation energies and levels are from single points in our DFT code with r²SCAN, at the same k-point, on the structures that VASP relaxed: the perfect cell's and the defect's at charges of +1, 0 and −1, and also as the trapped hole distorts it. The elements' energies are our DFT code's too, as the chemical potentials are. The structures, the spins, the orbitals that decide which states count and the relaxation that follows a capture are VASP's. So are r²SCAN's own gap and band edges above.", "At the level (0/−1) the hole is localised on a single N (one with 2 Al, 1 Mg and 2 Sc neighbours), though it is at the point of spreading. Its energy is taken from the orbital that it empties, in the distorted cell with that orbital filled, since r²SCAN would spread it out, and moves with the valence-band top from r²SCAN to HSE06. In our tests holes that spread this far over their neighbours came out 0.2 to 0.3 eV too deep in a cell of the usual size. It isn't known whether the defect can turn positive, since no starting structure put a second hole into the first one's distortion.", "At a charge of −1, it has 4 N at 2.05 to 2.18 Å, where Sc had 4 N at 2.05 to 2.16 Å. At a charge of 0 the defect has the localised hole. 39% of its orbital is on one N, with 18% in all on two more N nearby. The first N's 2 bonds to Al, of 1.92 Å, lengthen by 0.03 Å, its 2 bonds to Sc, of 2.11 to 2.61 Å, lengthen by between 0.06 and 0.14 Å, and its bond to Mg, of 2.18 Å, lengthens by 0.10 Å.", "At a charge of +1 it or the atoms near it can rearrange, but the best such structure that was found didn't come out stable: it has 4 N at 2.01 to 2.05 Å, where Sc had 4 N at 2.05 to 2.16 Å, and lies 0.4 Å off the site, and 2 N atoms have moved 0.8 Å off their sites.", "These energies put the crystal 197 meV per atom above its competing phases of other formulas, so it is taken as level with them, which narrows the chemical potentials' range or fixes them.", "The following capture's numbers are only for information, and aren't settled, since the carrier is loosely trapped, and in GaN such a one's emission came out 0.8 eV too low. At a charge of 0 the defect can capture an electron from the conduction-band bottom, which frees 3.62 eV. The atoms then move, by 1.2 amu^½ Å in mass-weighted distance, and give 0.51 eV to phonons, so the emission peaks at 3.11 eV. Of that relaxation, 0.21 eV is the correction for the cell's size, mostly for the ions' polarisation beyond it. The motion and its forces are only those within the cell. By the forces that set off that motion, the phonons' mean energy is 65 meV, and so the Huang–Rhys factor is 7.9. That makes the band 0.43 eV wide at half its height in the cold, and 0.47 eV at 300 K. The two states' parabolas cross 4.7 eV up, which is the classical barrier to capture without light. Any error in HSE06's gap passes into these energies.", "N₂ is taken as no richer than at 1000 K and 1 bar, and all else is at 0 K. With the Fermi level less than 2.36 eV below the conduction-band bottom its energy is below zero, so it would form until it had pushed the Fermi level back. No growth is in equilibrium with so unstable a crystal. Its own atoms' chemical potentials are on average 0.20 eV higher than those that are used, and one element's may be several times that, which would shift the formation energies, but not the levels.", "Only the nearest neighbours are listed, so longer bonds may be left out. HSE06 often makes so wide a gap too narrow, by a few tenths of an eV or, in the widest, by over 2 eV, so levels may lie further from one edge or both than is given, and one just inside the true gap may be missed. The edges' error also passes into the formation energies of charged states, and of those with a shallow or localised carrier.", "With two or more holes, this defect may have a lower structure than the search found, since the atoms around it can then bond or move in more ways than were tried. So the values that this is likeliest to change aren't given, and the others are for the structures that were found.", "The remaining notes are on the crystal's structure and ground state.", "Another structure of this formula, one from the Materials Project in space group Pna2_1, lies 20 meV per atom below the crystal."]}, "run_times": {"this_property": ["Our DFT code, r²SCAN single point, 6 runs: from 6 s (8 atoms, 90 k-points) to 33 s (64 atoms, 1 k-point, spin-polarised) on 4 vCPUs (Intel Xeon), summing to 2.1 min.", "Our DFT code, HSE06 single point with band energies (8 atoms, 64 k-points, bands at 2 k-points): 16 s on 16 vCPUs (AMD EPYC).", "Our DFT code, r²SCAN single point with band energies, 2 runs (8 atoms, 250 k-points): 10 s (bands at 4 k-points) and 21 s (bands at 18 k-points) on 4 vCPUs (Intel Xeon).", "Our DFT code, r²SCAN DFPT Γ-point phonons, permittivity and Born charges with their ground state (8 atoms, 90 k-points, further k-points of its own for the field's response): 10 s on 16 vCPUs (AMD EPYC).", "pydefect, finite-size charge corrections, 15 runs: 2 to 3 s each on 4 vCPUs, summing to 35 s.", "Its runs, timed or not, include those on the perfect crystal, and any on an element, but not those behind its hull of competing phases."]}}